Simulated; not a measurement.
{"film": "amorphous In–Ga–Zn oxide (In:Ga:Zn = 1:2:1)", "defect": "none", "method": "Plane-wave PAW DFT in VASP 6.6.1, with the potentials In_d, Ga_d_GW, Zn, O and H, at 450 eV, in a periodic amorphous cell of about 72 metal atoms, made self-consistent at the one k-point (¼, ¼, ¼). Each run begins with a rough one in PBEsol, which in a charged cell gives a BRMIX warning, as it starts from neutral atoms. Every run is a single point at a structure that r²SCAN relaxed in our DFT code, in a cell that a learned potential had quenched. r²SCAN and LAK are meta-GGAs, and HSE06 is a screened hybrid. A shift is a core electron's binding energy, as XPS sees it, less its element's mean in the perfect cell. An initial-state shift has no hole, and is that of the depth of r²SCAN's 1s level, for the metals too. A shift with the hole comes from the cost in total energy of taking an electron from one atom's O 1s, In 3d, Ga 2p or Zn 2p shell and out of the cell, while the valence electrons relax, without spin, and the atoms and the other core electrons are held. That cost less the 1s level's depth is set against its mean over eight O, or two atoms of that metal, drawn at random from the perfect cell, and the difference is added to the initial-state shift. So a cell's drawn atoms of one element have the same mean shift in every method, and the methods' agreement on the metals is partly by construction. The crystals were relaxed in r²SCAN in VASP, and then run likewise. In, Ga and Zn count as bonded to O within 2.65, 2.35 and 2.5 Å, and to H within 2.45, 2.2 and 2.25, and H to O within 1.3.", "film's_making": "The film is modelled by 8 cubic, periodic and stoichiometric cells of 171 atoms, with no surface and no hydrogen of their own. A learned potential cooled each from a melt, at 10 K/ps from 1,900 to 700 K, at no pressure. r²SCAN relaxed the cells to zero pressure, though a cube keeps a shear stress of about 1 GPa, and aged them: it put a vacancy (neutral, and +2) or a proton at each O, or a hydride beside each metal atom, relaxed, undid that and relaxed again, and kept any form that was over 0.04 eV lower with no O–O or metal–metal bond. A wider search can still find lower ones. A sputtered or ALD film isn't made so, and its structure may differ.", "known_errors": "An initial-state shift can have the wrong sign beside a defect: in our first 450 or so defects, r²SCAN's hole added 0.4 to 1.0 eV at a hydroxyl, and took 0.3 to 1.0 eV from a metal with trapped electrons, 0.2 ± 0.1 from a hydride's metal and 0.1 ± 0.2 from an O beside a vacancy. Beside a charged defect that was alone, with no free carriers, the shifts would be roughly 0.2 eV higher for each positive charge and lower for each negative one, which can be 100% of them, and that isn't added. The few drawn atoms leave the zero of the shifts with a hole unsure by about 0.04 eV, or 8% of a shift of 0.5 eV. In five defects' cells, a cutoff of 600 eV or four k-points moved r²SCAN's shifts by at most 0.01 eV, or 2% of their mean size. Between gases, such shifts were within about 5% of those of PySCF with all electrons, though each metal had only two or three gases. No larger cell was tried, and no second code has repeated a film.", "lab_check": "Against hydroxyls' measured O 1s shifts in eight crystalline hydroxides and oxyhydroxides, r²SCAN's were 14% (0.16 eV) off on average, mostly too small, which passes our bar of 25%. LAK's and HSE06's were 12% off. In amorphous InGaZnO₄, ZnGa₂O₄ and ZnAl₂O₄, seven separations of O 1s from a metal's line, less the same in that metal's own oxide, were 92% (0.23 eV) off in r²SCAN, which misses that bar, though the sources themselves scatter by 0.1 to 0.3 eV. The shifts of metal–metal bonds in GaSe and InSe had the right sign and were 33% too small, but are too few for a test. No shift at a vacancy or a hydride was checked.", "series": "XPS shifts: perfect cells of amorphous In–Ga–Zn oxide (In:Ga:Zn = 1:2:1)", "cell": {"name": "cell 3", "atoms": "In18 Ga36 Zn18 O99", "side_Å": 12.83, "film's_density_g/cm³": 5.66}, "atoms": [{"line": "In 3d of atom 7", "neighbours": "O at 2.08, 2.08, 2.14, 2.19 and 2.20 Å; nearest metal Ga at 3.23 Å", "initial-state_shift_in_r²SCAN_eV": 0.35, "shift_with_the_hole_eV": {"r²SCAN": 0.36, "LAK": 0.36, "HSE06": 0.37}}, {"line": "In 3d of atom 12", "neighbours": "O at 2.06, 2.10, 2.11, 2.25 and 2.25 Å; nearest metal Zn at 3.14 Å", "initial-state_shift_in_r²SCAN_eV": 0.02, "shift_with_the_hole_eV": {"r²SCAN": 0.02, "LAK": 0.01, "HSE06": 0.0}}, {"line": "Ga 2p of atom 18", "neighbours": "O at 1.79, 1.83, 1.88 and 1.90 Å; nearest metal In at 2.91 Å", "initial-state_shift_in_r²SCAN_eV": 0.0, "shift_with_the_hole_eV": {"r²SCAN": -0.02, "LAK": -0.04, "HSE06": -0.02}}, {"line": "Ga 2p of atom 39", "neighbours": "O at 1.82, 1.86, 1.89, 2.02 and 2.14 Å; nearest metal Zn at 3.01 Å", "initial-state_shift_in_r²SCAN_eV": 0.32, "shift_with_the_hole_eV": {"r²SCAN": 0.34, "LAK": 0.35, "HSE06": 0.34}}, {"line": "Zn 2p of atom 69", "neighbours": "O at 1.93, 1.95, 1.97 and 2.05 Å; nearest metal Ga at 2.99 Å", "initial-state_shift_in_r²SCAN_eV": 0.0, "shift_with_the_hole_eV": {"r²SCAN": -0.01, "LAK": 0.0, "HSE06": 0.01}}, {"line": "Zn 2p of atom 71", "neighbours": "O at 1.93, 1.94, 1.95 and 2.03 Å; nearest metal Ga at 3.10 Å", "initial-state_shift_in_r²SCAN_eV": -0.42, "shift_with_the_hole_eV": {"r²SCAN": -0.42, "LAK": -0.42, "HSE06": -0.43}}, {"line": "O 1s of atom 109", "neighbours_(and_how_many_O_each_metal_has)": "Ga at 1.83 Å (4 O), Ga at 1.86 Å (5 O), In at 2.13 Å (5 O)", "initial-state_shift_in_r²SCAN_eV": 0.28, "shift_with_the_hole_eV": {"r²SCAN": 0.47, "LAK": 0.48, "HSE06": 0.48}}, {"line": "O 1s of atom 111", "neighbours_(and_how_many_O_each_metal_has)": "Ga at 1.82 Å (4 O), Ga at 1.96 Å (6 O), Zn at 1.97 Å (5 O)", "initial-state_shift_in_r²SCAN_eV": -0.17, "shift_with_the_hole_eV": {"r²SCAN": -0.06, "LAK": -0.06, "HSE06": -0.08}}, {"line": "O 1s of atom 114", "neighbours_(and_how_many_O_each_metal_has)": "Ga at 1.90 Å (4 O), Zn at 1.90 Å (4 O), In at 2.10 Å (6 O), In at 2.47 Å (6 O)", "initial-state_shift_in_r²SCAN_eV": -0.12, "shift_with_the_hole_eV": {"r²SCAN": -0.13, "LAK": -0.13, "HSE06": -0.14}}, {"line": "O 1s of atom 121", "neighbours_(and_how_many_O_each_metal_has)": "In at 2.05 Å (6 O), In at 2.10 Å (5 O), In at 2.19 Å (6 O), In at 2.28 Å (5 O)", "initial-state_shift_in_r²SCAN_eV": -0.03, "shift_with_the_hole_eV": {"r²SCAN": -0.22, "LAK": -0.23, "HSE06": -0.2}}, {"line": "O 1s of atom 122", "neighbours_(and_how_many_O_each_metal_has)": "Ga at 1.89 Å (4 O), Ga at 1.89 Å (4 O), Ga at 1.98 Å (5 O)", "initial-state_shift_in_r²SCAN_eV": 0.33, "shift_with_the_hole_eV": {"r²SCAN": 0.46, "LAK": 0.47, "HSE06": 0.47}}, {"line": "O 1s of atom 140", "neighbours_(and_how_many_O_each_metal_has)": "Ga at 1.89 Å (4 O), Ga at 1.91 Å (5 O), Zn at 2.14 Å (4 O), In at 2.29 Å (6 O)", "initial-state_shift_in_r²SCAN_eV": 0.61, "shift_with_the_hole_eV": {"r²SCAN": 0.62, "LAK": 0.62, "HSE06": 0.63}}, {"line": "O 1s of atom 146", "neighbours_(and_how_many_O_each_metal_has)": "Ga at 1.86 Å (4 O), Zn at 1.99 Å (4 O), In at 2.24 Å (5 O)", "initial-state_shift_in_r²SCAN_eV": 0.22, "shift_with_the_hole_eV": {"r²SCAN": 0.08, "LAK": 0.1, "HSE06": 0.07}}, {"line": "O 1s of atom 152", "neighbours_(and_how_many_O_each_metal_has)": "Zn at 1.92 Å (4 O), Ga at 1.95 Å (5 O), In at 2.19 Å (5 O), In at 2.22 Å (6 O)", "initial-state_shift_in_r²SCAN_eV": -0.27, "shift_with_the_hole_eV": {"r²SCAN": -0.36, "LAK": -0.39, "HSE06": -0.37}}], "initial-state_shifts_of_all_its_atoms_in_r²SCAN_eV": {"In": {"atoms": 18, "standard_deviation": 0.22, "least": -0.46, "most": 0.35, "mean_by_neighbours,_where_three_or_more_have_them": {"the 7 with 5 O": 0.09, "the 11 with 6 O": -0.06}}, "Ga": {"atoms": 36, "standard_deviation": 0.25, "least": -0.49, "most": 0.42, "mean_by_neighbours,_where_three_or_more_have_them": {"the 24 with 4 O": -0.03, "the 11 with 5 O": 0.11}}, "Zn": {"atoms": 18, "standard_deviation": 0.33, "least": -0.43, "most": 0.74, "mean_by_neighbours,_where_three_or_more_have_them": {"the 11 with 4 O": 0.0, "the 6 with 5 O": -0.13}}, "O": {"atoms": 99, "standard_deviation": 0.35, "least": -1.09, "most": 0.86, "mean_by_neighbours,_where_three_or_more_have_them": {"the 11 with Ga2Zn": 0.03, "the 9 with Ga3": 0.25, "the 3 with GaZn2": -0.31, "the 9 with In2Ga": -0.35, "the 3 with In2Ga2": 0.03, "the 5 with In2GaZn": -0.03, "the 3 with In2Zn2": -0.01, "the 3 with In3Zn": 0.05, "the 18 with InGa2": -0.05, "the 7 with InGa2Zn": 0.39, "the 3 with InGa3": 0.28, "the 10 with InGaZn": -0.28, "the 6 with InGaZn2": -0.09}}}, "mean_binding_energy_of_O_1s_less_a_metal_line's,_less_the_same_in_its_crystalline_oxide_eV": {"In 3d, against In₂O₃": {"r²SCAN": 0.2, "LAK": 0.2, "HSE06": 0.17}, "Ga 2p, against β-Ga₂O₃": {"r²SCAN": -0.27, "LAK": -0.25, "HSE06": -0.27}, "Zn 2p, against ZnO": {"r²SCAN": -0.18, "LAK": -0.14, "HSE06": -0.13}}, "mean_seconds_for_one_hole_on_16_vCPUs,_with_the_last_two_starting_from_r²SCAN's_orbitals": {"the start in PBEsol": 310, "r²SCAN": 481, "LAK": 489, "HSE06": 2896}, "run_times": ["r²SCAN ground state, with core levels and field gradients, in VASP (171 atoms): 829 s on 16 vCPUs (Intel Xeon).", "single points with a core hole in r²SCAN, then LAK, then HSE06, in VASP, 14 runs (171 atoms): 3,123 to 6,188 s each on 16 vCPUs (AMD EPYC, Intel Xeon).", "LAK ground state, with core levels and field gradients, in VASP (171 atoms): 876 s on 16 vCPUs (Intel Xeon).", "HSE06 ground state, with core levels and field gradients, in VASP (171 atoms): 4,460 s on 16 vCPUs (Intel Xeon)."]}